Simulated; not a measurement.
{"formula": "Fe2Pd6B", "space_group": "Fm-3m", "property": "electric field gradients and quadrupole couplings", "method": {"name": "r²SCAN", "program": "our DFT code", "known_error": "In our tests on 74 crystals, none a known magnet or with a U, 83 quadrupole couplings lay typically 10% from the measured ones, but small ones can be far off, and in four salts with nearly degenerate d orbitals Fe's Mössbauer splittings were mostly 1.6 to 3 times too large."}, "notes": ["The gradients are for atoms at rest. Vzz is the tensor's principal value of largest size. A coupling is the size of eQVzz/h, for the isotope's tabulated quadrupole moment Q (Stone, IAEA, INDC(NDS)-0833, 2021).", "The gradient at Pd is what is left of large parts that cancel. In our repeats of gradients over 0.3 × 10²¹ V/m² that passed our other checks, our DFT code's and VASP's sizes differed by over a quarter at 3 of 36 sites of Pd and 12 of 55 of Pt.", "The remaining notes are on the crystal's structure and ground state.", "r²SCAN puts the magnetic metals Cr, Fe and Co too low in energy beside many of their compounds, so one that has been made can seem unstable, most of all where that element is among its competing phases.", "r²SCAN can give a metal moments that are too large, or that the real one lacks, and can choose the wrong order."], "caution": "Some of these results are doubtful; see the notes after them.", "values": {"sites": {"Fe": {"Vzz_1e21_V_per_m2": 9.4, "asymmetry": 0.0}, "Pd": {"Vzz_1e21_V_per_m2": -2.51, "asymmetry": 0.31, "Vzz_axis": "along ⟨100⟩ (towards a neighbouring B)", "isotope": "105Pd", "quadrupole_coupling_size_MHz": 40.0, "highest_NQR_line_MHz": 11.8}, "B": {"Vzz_1e21_V_per_m2": 0.01}}}, "structure": {"cell": {"a": 7.951}, "sites": [["Fe", "8c", 0.25, 0.25, 0.25], ["Pd", "24e", 0.2564, 0, 0], ["B", "4a", 0, 0, 0]], "relaxed_in": "r²SCAN", "starting_structure": "a calculated one from the Alexandria database"}, "ground_state": {"method": "r²SCAN", "program": "our DFT code", "energy_above_hull_meV_per_atom": 33, "magnetic_order": "antiferromagnetic"}, "notes_on_the_results": {"notes": ["By Löwdin's projections, Pd's d orbitals hold 9.32 electrons, and dxy + dx²−y² − (dxz + dyz)/2 − dz² is +0.17, with z along the axis of Vzz. These counts move charge from anions to cations, so they compare only between sites with like neighbours, and to about 0.03 electron. A positive imbalance makes Vzz more positive, but uneven p orbitals, which aren't counted, often outweigh it.", "At Fe and B, a coarser mesh of k-points may change the gradient by up to a quarter, or by 0.04 × 10²¹ V/m² where it is small.", "At B the asymmetry comes out as 0.00, and 11B's coupling and highest NQR line as 0.008 and 0.004 MHz. Only Vzz is given as a value, and it shows only that the gradient is near zero, since in a metal so small a one may be mostly the k-mesh's noise.", "The gradients are those of the magnetic state, whose order, uneven filling of the orbitals or slight distortion can give a site a gradient or an asymmetry that the structure's symmetry forbids. Where it makes a site's atoms differ, the largest is given. Vzz runs from −2.51 to −1.06 at Pd. An NQR line leaves out the hyperfine field of that order, which would split it.", "The remaining notes are on the crystal's structure and ground state.", "In its magnetic order, a distortion strains the crystal by up to 0.9% and shifts atoms by up to 0.01 Å, which is averaged out in the structure that is given."]}, "run_times": {"this_property": ["Our DFT code, r²SCAN single point with electric field gradients, 2 runs (18 atoms, spin-polarised): 43 s (384 k-points) and 76 s (720 k-points) on 16 vCPUs (AMD EPYC).", "Our DFT code, r²SCAN single point (18 atoms, 384 k-points, spin-polarised): 47 s on 16 vCPUs (AMD EPYC).", "Together these used 44 vCPU-minutes."]}}